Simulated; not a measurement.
{"formula": "SrYAgTe3", "space_group": "P2_1/m", "property": "electric field gradients and quadrupole couplings", "method": {"name": "r²SCAN+rVV10", "program": "dft", "known_error": "In our tests on 74 crystals, 83 quadrupole couplings of various elements lay typically 10% from the measured ones, and within 25% four times in five, though small ones can be far off."}, "notes": ["The gradients are for atoms at rest. Vzz is the tensor's principal value of largest size. A coupling is the size of eQVzz/h, for the isotope's tabulated quadrupole moment Q (Stone, IAEA, INDC(NDS)-0833, 2021). A site's number counts its element's sites in the structure's order.", "Spin–orbit coupling is left out, which can move the gradients at and beside Te. In our tests it moved some heavy elements' by next to nothing, and Bi's in Bi₂Se₃ by over half.", "The remaining notes are on the crystal's structure and ground state.", "r²SCAN+rVV10 puts Cu's and Ag's filled d levels too high, so such a compound's gap is typically 0.6 to 1.1 eV too narrow, and can close.", "With spin–orbit coupling a gap in r²SCAN+rVV10 is usually too narrow, so it needn't be nearer the real one than the gap without."], "structure": {"cell": {"a": 8.886, "b": 4.399, "c": 9.932, "beta": 104.15}, "sites": [["Ag", "2e", 0.0811, 0.25, 0.082], ["Sr", "2e", 0.1962, 0.25, 0.7511], ["Y", "2e", 0.6774, 0.25, 0.6661], ["Te", "2e", 0.0928, 0.25, 0.3694], ["Te", "2e", 0.5669, 0.25, 0.3434], ["Te", "2e", 0.7408, 0.25, 0.9816]], "relaxed_in": "r²SCAN+rVV10", "starting_structure": "a calculated one from the Alexandria database"}, "values": {"sites": {"Ag": {"Vzz_1e21_V_per_m2": 1.63, "asymmetry": 0.23}, "Sr": {"Vzz_1e21_V_per_m2": -2.21, "asymmetry": 0.36, "Vzz_axis": "along b", "isotope": "87Sr", "quadrupole_coupling_size_MHz": 16.3, "highest_NQR_line_MHz": 2.69}, "Y": {"Vzz_1e21_V_per_m2": -1.82, "asymmetry": 0.44}, "Te1": {"Vzz_1e21_V_per_m2": 12.4, "asymmetry": 0.26}, "Te2": {"Vzz_1e21_V_per_m2": -3.93, "asymmetry": 0.2}, "Te3": {"Vzz_1e21_V_per_m2": 19.3, "asymmetry": 0.79}}}, "ground_state": {"method": "r²SCAN+rVV10", "program": "dft", "energy_above_hull_meV_per_atom": 0, "magnetic_order": "none"}, "run_times": {"this_property": ["r²SCAN+rVV10 single point with electric field gradients (12 atoms, 100 k-points): 15 s on 16 vCPUs (AMD EPYC)."]}}